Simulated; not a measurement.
{"guest": "N", "face": "C54-TiSi₂(131)", "about": "N on the face and between the atoms under it. That bears on whether it gathers at the face of a growing film of TiSi2, or is buried in it. The face was cut from the crystal with a = 4.81, b = 8.27, c = 8.54 Å, with Si and Ti outermost.", "coverage": "4 N atoms in the cell, or 5.4 on each nm². One goes under the face while the others stay on their sites.", "method": "Plane-wave PAW DFT in VASP 6.6.1, with its usual datasets at 450 eV. rev-vdW-DF2 made the structures, from the proposals of the learned potential PET-MAD. RPBE, BEEF-vdW and r²SCAN+rVV10 are single points on those, with all lengths scaled to each one's own lattice. The face is an ideal one, in a small cell with no other defect, and energies are electronic unless they say otherwise. The slab is Ti20Si40, 9.8 Å thick with its lowest 18 atoms held, in a cell of 0.74 nm² by 23.3 Å. Its k-mesh is 3×2 shifted for structures and 4×4 shifted for energies, which are extrapolated from a Gaussian smearing of 0.2 eV, and have a dipole correction. The slab's runs have no spin, and each state was tested for a magnet from one start in rev-vdW-DF2. Against rev-vdW-DF2's, lengths are +0.7% in RPBE, -0.1% in BEEF-vdW, -0.4% in r²SCAN+rVV10. A depth is measured from the surface that a ball of radius 4 Å traces as it rolls over the film's nuclei. An atom is on the face where that is negative, shallow down to 2.15 Å, and deep from there to 4.3 Å.", "search": "PET-MAD relaxed 64 layers on the lone atom's sites, and DFT 1 of them. The layer is the lowest whose atoms all stay apart and on the face. It was then lowered by 1 move of a single atom to a better site on the face. The atom that goes under is PET-MAD's most weakly bound, among those whose removal moves no other by over 0.9 Å, if there are any. PET-MAD relaxed 480 starts of that atom, on the face and under it, and found 126 minima that leave the other atoms on their sites. DFT relaxed the lowest few of each zone. A zone's state is the lowest that ended there. Any structure in which whole planes of the film had slid was set aside, even if lower, since these values are for the unfaulted film. PET-MAD then tried 96 bands between near minima, and 48 pushes of the atom. A top is the highest saddle that DFT converged on the lowest route that was found between two states, and was followed down on both sides. A route may begin at any site on the face whose depth is less than −0.8 Å, since moves along the face are taken to be easier. A lower state or route may exist, and a hop this near the face needn't have the bulk's barrier. Last, as a test, each buried state with a film atom over 0.6 Å off its clean site was shaken at random, by about 0.08 Å an atom, and relaxed again. One such shake can miss an unstable state.", "known_errors": ["Our check against measurements, mostly quoted ones, had only lone atoms in pure metals, with no halogen and only two on a lattice site. It added the interstitials' zero-point energies. For the deepest H's energy against the enthalpy of solution in the bulk, in 14 cases (H), rev-vdW-DF2 was off by a mean 0.11 eV (24% of their mean size), and by 21% in the changes between them, which met our mark. The first figure is 42% in RPBE, 52% in BEEF-vdW and 23% in r²SCAN+rVV10. For the face's state against the deepest, beside the enthalpy of segregation, in 15 cases (C, S, Si and H), rev-vdW-DF2 was off by a mean 0.29 eV (23% of their mean size), and by 56% in the changes between them, which missed our mark. The first figure is 25% in RPBE, 25% in BEEF-vdW and 30% in r²SCAN+rVV10. Those on a lattice site were off by 0.70 eV (50%) and 0.75 eV (79%), against measurements that we had marked beforehand as weak.", "For the barriers against measured ones, most of which are of diffusion in the bulk and were set beside the inner hop's, in 15 cases (C, H, N and O), rev-vdW-DF2 was off by a mean 0.24 eV (18% of their mean size), and by 34% in the changes between them, which missed our mark. The first figure is 17% in RPBE, 19% in BEEF-vdW and 19% in r²SCAN+rVV10.", "In random samples, the differences between a case's states and tops moved by a mean 0.01 eV (1% of their mean size) and at most 0.10 eV, in 174 cases, with two more k-points each way in rev-vdW-DF2. Lone atoms' formation energies then moved by a mean 0.01 eV (1% of their mean size) and at most 0.14 eV, in 171 cases. The Bader charges' grid wasn't tested.", "Our DFT code, a second code with its own datasets, differed on the energies between states and tops by a mean 0.02 eV (1% of their mean size) and at most 0.14 eV, in 122 cases, and in r²SCAN+rVV10 by a mean 0.02 eV (1% of their mean size) and at most 0.15 eV, in 122 cases. It didn't repeat the formation energies.", "On lattice sites, a larger slab moved those differences in rev-vdW-DF2 by a mean 0.11 eV (13% of their mean size) and at most 0.53 eV, in 18 cases, and the formation energies by a mean 0.09 eV (5% of their mean size) and at most 0.59 eV, in 20 cases.", "Between the atoms, a larger slab moved those differences in rev-vdW-DF2 by a mean 0.08 eV (4% of their mean size) and at most 0.37 eV, in 9 cases, and the formation energies by a mean 0.05 eV (4% of their mean size) and at most 0.20 eV, in 9 cases.", "With three times the starts, on the same potential, 1 of 119 states and 1 of 15 tops were new or over 0.05 eV lower."], "states": {"on the face": {"mean_formation_energy_eV": {"from": "NH3 less 3/2 H2, in the gas", "rev-vdW-DF2": -0.43, "RPBE": -0.06, "BEEF-vdW": -0.31, "r²SCAN+rVV10": -0.41, "range": "0.37 eV, 122% of their mean size", "signs": "agree"}, "in_rev-vdW-DF2": {"depth_Å": -1.29, "height_over_the_clean_face's_outermost_atoms_Å": 0.9, "nearest_neighbours_Å": {"Si": [1.72], "Ti": [1.95, 1.95]}, "nearest_other_guest_Å": 3.06, "bader_charge_e": -1.65, "largest_move_of_a_film_atom_Å": 0.38, "strain_energy_of_the_film_without_its_guests_on_the_structures_mesh_eV": 1.11, "wavenumbers_cm-1": "439 491 640", "it_and_its_neighbours_Å": "N 0.00 0.00 0.90; Si -1.23 -0.88 0.08; Ti -0.29 1.45 -0.37; Ti 1.59 -0.69 0.01; N -2.04 -4.13 0.81; N -3.06 2.95 0.64; N -0.31 3.04 0.89"}}, "shallow": {"energy_over_that_on_the_face_eV": {"rev-vdW-DF2": 0.9, "RPBE": 1.15, "BEEF-vdW": 1.11, "r²SCAN+rVV10": 1.0, "range": "0.25 eV, 24% of their mean size", "signs": "agree"}, "in_rev-vdW-DF2": {"depth_Å": 1.08, "height_over_the_clean_face's_outermost_atoms_Å": -1.4, "nearest_neighbours_Å": {"Si": [1.77, 1.84], "Ti": [2.0, 2.11]}, "nearest_other_guest_Å": 2.88, "bader_charge_e": -2.05, "largest_move_of_a_film_atom_Å": 0.73, "strain_energy_of_the_film_without_its_guests_on_the_structures_mesh_eV": 1.77, "wavenumbers_cm-1": "322 495 667", "it_and_its_neighbours_Å": "N 0.00 0.00 -1.40; Si -0.97 -0.05 0.08; Si 0.71 0.78 -2.91; Ti 0.03 -1.79 -2.29; Ti 1.96 -0.08 -0.62; N -3.85 3.12 0.84; N -0.74 1.45 0.97; N 2.04 1.32 0.82"}}, "deep": {"energy_over_that_on_the_face_eV": {"rev-vdW-DF2": 1.66, "RPBE": 1.85, "BEEF-vdW": 1.86, "r²SCAN+rVV10": 1.76, "range": "0.20 eV, 11% of their mean size", "signs": "agree"}, "in_rev-vdW-DF2": {"depth_Å": 2.59, "height_over_the_clean_face's_outermost_atoms_Å": -3.17, "nearest_neighbours_Å": {"Si": [1.74, 1.77], "Ti": [1.91, 2.3]}, "nearest_other_guest_Å": 4.82, "bader_charge_e": -2.07, "largest_move_of_a_film_atom_Å": 0.44, "strain_energy_of_the_film_without_its_guests_on_the_structures_mesh_eV": 1.79, "wavenumbers_cm-1": "296 655 750", "it_and_its_neighbours_Å": "N 0.00 0.00 -3.17; Si -0.62 -1.04 -1.92; Si 0.71 -0.11 -4.79; Ti 0.00 1.87 -2.76; Ti 2.01 -0.61 -2.25; N -1.66 4.21 0.86; N 1.45 2.42 0.73; N -4.07 2.40 0.99"}}}, "barriers": {"rates": "By transition-state theory for one atom, at kT/h over the highest in free energy of the top and the two states, with no tunnelling or count of equivalent paths. Only that atom vibrates, harmonically and as in rev-vdW-DF2, with modes under 50 cm⁻¹ raised to that. At a top it has the two modes across its own motion.", "°C": [200, 300, 400], "from the face to the shallow state": {"route": "PET-MAD's route has 2 saddles, of which DFT tried the highest 2. DFT tried the tops of 3 routes.", "inward": {"barrier_eV": {"rev-vdW-DF2": 0.99, "RPBE": 1.19, "BEEF-vdW": 1.15, "r²SCAN+rVV10": 1.1, "range": "0.20 eV, 18% of their mean size"}, "rev-vdW-DF2_zero_point_change_to_the_top_eV": -0.03, "rev-vdW-DF2_prefactor_at_300_°C_per_s": "8.2e+12", "log10_rate_constant_per_s": {"rev-vdW-DF2": [2.6, 4.4, 5.7], "RPBE": [0.5, 2.7, 4.3], "BEEF-vdW": [0.9, 3.1, 4.5], "r²SCAN+rVV10": [1.4, 3.4, 4.9], "range": [2.1, 1.7, 1.4]}}, "outward": {"no_single_barrier_or_rate": "On PET-MAD the route passes a minimum 0.4 eV under this state, at a depth of -0.2 Å, from which it has to climb 0.6 eV. If it is that deep, it would hold the atom, and the top's height wouldn't give the time that this way takes.", "top_over_this_state_eV": {"rev-vdW-DF2": 0.09, "RPBE": 0.04, "BEEF-vdW": 0.04, "r²SCAN+rVV10": 0.1, "range": "0.06 eV, of values near zero"}}, "top_in_rev-vdW-DF2": {"depth_Å": 0.61, "height_over_the_clean_face's_outermost_atoms_Å": -0.89, "nearest_neighbours_Å": {"Si": [1.74], "Ti": [1.91, 2.01]}, "nearest_other_guest_Å": 2.82, "bader_charge_e": -1.71, "largest_move_of_a_film_atom_Å": 0.99, "strain_energy_of_the_film_without_its_guests_on_the_structures_mesh_eV": 2.01, "wavenumbers_cm-1": "451 664", "it_and_its_neighbours_Å": "N 0.00 0.00 -0.89; Si -1.24 0.19 0.31; Ti 1.88 0.20 -0.61; Ti -0.10 -1.50 -2.24; N -4.00 3.38 0.85; N -0.95 1.72 1.13; N 1.90 1.56 0.89"}, "minima_on_its_two_sides_in_rev-vdW-DF2": {"outer": {"is": "on the face", "depth_Å": -0.0, "eV_against_the_top_on_the_structures_mesh": -0.32}, "inner": {"is": "shallow", "depth_Å": 1.08, "eV_against_the_top_on_the_structures_mesh": -0.1}}}, "from the shallow state to the deep state": {"route": "PET-MAD's route has 2 saddles, of which DFT tried the highest 1.", "inward": {"barrier_eV": {"rev-vdW-DF2": 2.03, "RPBE": 1.9, "BEEF-vdW": 2.04, "r²SCAN+rVV10": 2.15, "range": "0.25 eV, 12% of their mean size"}, "rev-vdW-DF2_zero_point_change_to_the_top_eV": -0.02, "rev-vdW-DF2_prefactor_at_300_°C_per_s": "7.7e+12", "log10_rate_constant_per_s": {"rev-vdW-DF2": [-8.5, -4.8, -2.1], "RPBE": [-7.2, -3.7, -1.2], "BEEF-vdW": [-8.7, -4.9, -2.2], "r²SCAN+rVV10": [-9.9, -5.9, -3.1], "range": [2.7, 2.2, 1.9]}}, "outward": {"barrier_eV": {"rev-vdW-DF2": 1.27, "RPBE": 1.2, "BEEF-vdW": 1.29, "r²SCAN+rVV10": 1.39, "range": "0.19 eV, 15% of their mean size"}, "rev-vdW-DF2_zero_point_change_to_the_top_eV": -0.03, "rev-vdW-DF2_prefactor_at_300_°C_per_s": "8.6e+12", "log10_rate_constant_per_s": {"rev-vdW-DF2": [-0.3, 2.1, 3.7], "RPBE": [0.5, 2.7, 4.2], "BEEF-vdW": [-0.5, 1.9, 3.6], "r²SCAN+rVV10": [-1.6, 1.0, 2.8], "range": [2.1, 1.7, 1.4]}}, "top_in_rev-vdW-DF2": {"depth_Å": 1.69, "height_over_the_clean_face's_outermost_atoms_Å": -2.04, "nearest_neighbours_Å": {"Si": [1.71], "Ti": [1.86, 2.02]}, "nearest_other_guest_Å": 3.85, "bader_charge_e": -1.74, "largest_move_of_a_film_atom_Å": 0.94, "strain_energy_of_the_film_without_its_guests_on_the_structures_mesh_eV": 3.21, "wavenumbers_cm-1": "334 823", "it_and_its_neighbours_Å": "N 0.00 0.00 -2.04; Si -0.67 -1.50 -1.56; Ti -0.20 1.63 -2.91; Ti 1.86 -0.77 -2.19; N -1.95 3.99 0.85; N 1.11 2.19 0.92; N 3.96 2.14 0.99"}, "minima_on_its_two_sides_in_rev-vdW-DF2": {"outer": {"is": "shallow", "depth_Å": 1.22, "eV_against_the_top_on_the_structures_mesh": -1.17}, "inner": {"is": "deep", "depth_Å": 2.6, "eV_against_the_top_on_the_structures_mesh": -1.29}}}}, "doubts": ["Some of these results are doubtful; see the notes after them."], "notes_on_the_results": {"doubts": ["The shallow state isn't the lowest that was found. A structure with one of the film's atoms moved by over 1.5 Å lies 0.57 eV lower, in rev-vdW-DF2 on the structures' mesh, and such structures weren't sought for themselves.", "The top before the shallow state may be too high, as another route couldn't be settled in DFT. Its proposed saddle didn't converge."]}, "run_times": ["rev-vdW-DF2 single points on a crystal at several volumes in VASP (6 atoms): 784 s on 16 vCPUs (AMD EPYC).", "RPBE single points on a crystal at several volumes in VASP (6 atoms): 281 s on 16 vCPUs (AMD EPYC).", "BEEF-vdW single points on a crystal at several volumes in VASP (6 atoms): 917 s on 16 vCPUs (AMD EPYC).", "r²SCAN+rVV10 single points on a crystal at several volumes in VASP (6 atoms): 1,004 s on 16 vCPUs (AMD EPYC).", "a search with the learned potential PET-MAD, 11 runs (60 to 64 atoms): 15 to 2,785 s each on 16 vCPUs (AMD EPYC, Intel Xeon).", "rev-vdW-DF2 relaxation of a slab in VASP, with the learned potential PET-MAD choosing the steps, 20 runs (60 to 64 atoms): 345 to 1,812 s each on 16 vCPUs (AMD EPYC, Intel Xeon).", "rev-vdW-DF2 single point on a slab in VASP, with Bader's charges by critic2, 9 runs (60 to 64 atoms): 574 to 1,347 s each on 16 vCPUs (AMD EPYC, Intel Xeon).", "RPBE, BEEF-vdW and r²SCAN+rVV10 single points on a slab in VASP, 6 runs (60 to 64 atoms): 2,307 to 3,437 s each on 16 vCPUs (AMD EPYC, Intel Xeon).", "rev-vdW-DF2 test for spin in VASP (60 atoms): 1,679 s on 16 vCPUs (Intel Xeon).", "rev-vdW-DF2 test for spin, force constants of a guest, and single point without it in VASP, 6 runs (64 atoms): 1,854 to 3,713 s each on 16 vCPUs (AMD EPYC, Intel Xeon).", "rev-vdW-DF2 search for a saddle in VASP, with the learned potential PET-MAD choosing the steps, 5 runs (64 atoms): 982 to 1,310 s each on 16 vCPUs (AMD EPYC, Intel Xeon).", "rev-vdW-DF2 band between two minima in VASP, with the learned potential PET-MAD choosing the steps (64 atoms): 1,663 s on 32 vCPUs (AMD EPYC).", "rev-vdW-DF2 relaxations from a saddle's two sides in VASP, with the learned potential PET-MAD choosing the steps, 2 runs (64 atoms): 1,894 to 3,697 s each on 16 vCPUs (AMD EPYC, Intel Xeon).", "rev-vdW-DF2 relaxation of a molecule, and its single points in four functionals, in VASP, 2 runs (2 to 4 atoms): 132 to 197 s each on 16 vCPUs (AMD EPYC, Intel Xeon)."]}